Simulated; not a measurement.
{"property": "capture of carriers at a defect's level", "host": "α-quartz SiO₂", "formula": "SiO2", "space_group": "P3_221", "defect": "C on a site of O next to an interstitial F", "symbol": "C_O–F_i", "level": "(-1/-2)", "method": "Every value is calculated by DFT, and not measured, in our plane-wave PAW DFT code. Each is under its method's name: the screened hybrid HSE06; DD-r²SCAN, which is r²SCAN with a share of 1/ε∞ = 0.417 of unscreened exact exchange; the middle-range hybrid HISS; or plain r²SCAN, whose gap is too narrow. The cell has 144 sites, on r²SCAN's lattice, with one mean-value k-point and smooth cutoffs centred on 510 eV (HSE06 and HISS) and 570 eV (DD-r²SCAN and r²SCAN). Each charge's start came from a search of many sites, shapes and spins in r²SCAN and HSE06, on an earlier build. HSE06 relaxed those starts. To find two states that a downhill path joins, one charge's structure is then given the other charge and relaxed. Each method relaxed both states at those spins, and followed each along the line through the minima, with closed shells kept unpolarised. Lower electronic states were searched for at both minima's structures, and not at the other points. The points take a looser SCF tolerance than the default, which moved a test's energy by under 0.2 meV. Where the carrier leaves its orbital on the defect, the difference of the two curves is extended as a straight line. Levels have Kumagai and Oba's correction (Phys. Rev. B 89, 195205), and count from that method's own band edges. The ions beyond the cell are added, as a second vibration that a point charge displaces, to the relaxation energies, Huang–Rhys factors, light, barriers and cross-sections. Cross-sections follow Alkauskas, Yan and Van de Walle (Phys. Rev. B 90, 075202), on each method's anharmonic curves. All take HSE06's electron–phonon coupling with the bands within 26 meV of the edge, uncorrected for the cell's charge, and a point charge's Sommerfeld factor at HSE06's harmonic mean mass. That analysis is by our own code. There is no spin–orbit coupling, dispersion term, vibrational entropy or narrowing of the gap by vibrations.", "lab_check": {"result": "This kind missed most of the marks that were set before it was compared with measurements. Only its levels passed. The figures are HSE06's, mostly for Si, Ge and GaN, and no gate oxide or silicon nitride was checked.", "levels": "Passed in HSE06 and DD-r²SCAN, and missed in the other two. 55 of 57 were found, and missed by 0.13 eV on average (10% of the gap), and by up to 0.67. DD-r²SCAN's missed by 0.13, HISS's by 0.18 and r²SCAN's by 0.28. Differences within a host missed by 0.14 eV, which is 90% of their mean size, though those over 0.2 eV had the right sign in 93% of pairs. The only three in oxides (Ga₂O₃ and ZnO) were all about 0.4 eV too shallow (34 to 71% of their depth). HSE06's gaps of GaN and AlN are 8% too narrow, and the other hybrids' 5 to 16% too wide. Oxides' gaps may be further off.", "relaxation_energies": "Missed. 20 were too large by 0.17 eV on average (53% of the measured mean), as an offset and not a factor, and the other hybrids' were larger still. In GaN about 0.07 eV of that comes from how the measured ones are defined. Changes within a host were good to 28%, and those over 0.1 eV had the right sign in 96% of pairs. Ten phonon energies were 37% too low, largely as they leave out the ions beyond the cell.", "light": "Missed. All 16 energies were too low, by 0.45 eV on average (17%; DD-r²SCAN's missed by 12% and HISS's by 11%) and by up to 1.3 in ZnO, though changes over 0.2 eV within a host all had the right sign. Ten widths in GaN were within 11% on average, but their order was unreliable.", "cross_sections": "Missed badly. 30 of 44 got a value. The 16 that release under three times their relaxation energy were off by a median factor of 10, and by up to 10⁵. The other 14 were off by a median factor of about 6,000, and by up to 10¹⁰ or more, nearly all too low, as were all 7 at attractive centres.", "barriers": "Missed. The cross-sections' own had a value for only 11, which missed by 0.02 eV on average, or as much as their size. Of the 16 classical barriers on the curves, 8 were under 0.1 eV, and the rest were 0.12 to 2.3 eV. So a high barrier or a small cross-section here doesn't show that the real capture is slow."}, "known_error": "A random sample, of 69 levels of 25 defects, was repeated in HSE06 in a cell about twice as large, at one k-point. In gaps over 2 eV the levels moved by 0.3% of the gap on average, the relaxation energies by 1.5% of their mean and the barriers by 5% of theirs. In narrower gaps those were 1.3%, 7% and 27%, the last mostly in a few cases. Cross-sections typically moved under twofold, but at worst by over 10⁵ (in Ge). By the later, fuller set of those repeats, about one in nine distances between the minima, and one in seven Huang–Rhys factors, moved by 10% or more. Searching 26 crossings in all coordinates changed their barriers by about 20% of their mean, and lowered 5 by over 0.1 eV. In a small cell, VASP's HSE06 repeated 172 sums of the two relaxation energies to 0.3% of their mean in the wider gaps, and to 0.5% in the narrower. In one more it ended in another electronic state, and was 55% higher. A barrier that rests on an extended curve is rough. Searching 61 defects again, with three times the random moves, found a lower state at 7 of their 183 stable charges (4%).", "definitions": "Q is the mass-weighted distance along the straight line from the higher charge's minimum (x = 0) to the lower's (x = 1). A charge's relaxation energy is its energy at the other's structure above its own minimum. Its phonon energy is from the cell's curvature along Q about that minimum, and its Huang–Rhys factor counts the phonons in its relaxation. A barrier on the curves is the least classical energy at which the two states meet, with the carrier at its band's edge. Tunnelling or a crossing off the line can make a real activation energy far lower, and a repulsive centre's field adds to it. Marcus's is (released − λ)²/4λ, for the mean relaxation energy λ, where the two are within twofold. A capture is inverted if it releases more than the final charge's relaxation energy. Light's energies are vertical ones, between the level and that band's edge. They're given where they lie in the gap and both charges keep the carrier on the defect, and don't show that it glows. A width is at half height, for a Gaussian. It takes one vibration along the line for all those in the cell, and so is narrower than they would give wherever soft and stiff ones both take part. A cross-section is for direct capture by many phonons alone, into one final structure, and is the coefficient over √(3kT/m), with the density-of-states mass. It leaves out capture through excited or hydrogen-like states, other vibrations, Auger capture and light, so a real one can be far larger. The carrier is taken to be in its band, though many oxides trap holes by themselves. A host's atom between the sites, with an empty site beside it, has sometimes just swung aside by about 1 Å, with its bonds whole. A small v is a vacancy.", "notes_with_values_in_HSE06_unless_they_name_another_method": ["Some of these results are doubtful; see the notes after them."], "band_gap_eV": {"HSE06": 7.82, "DD-r²SCAN": 10.58, "HISS": 8.97, "r²SCAN": 6.61}, "level_above_valence_band_eV": {"HSE06": 6.8, "DD-r²SCAN": 8.39, "HISS": 7.54, "r²SCAN": 5.73}, "distance_between_the_minima_u½Å": {"HSE06": 6.62, "DD-r²SCAN": 6.9, "HISS": 6.8, "r²SCAN": 6.39}, "longest_move_of_an_atom_Å": {"HSE06": 0.82, "DD-r²SCAN": 0.82, "HISS": 0.81, "r²SCAN": 0.8}, "part_of_each_relaxation_energy_from_ions_beyond_the_cell_eV": 0.33, "states": [{"charge": -1, "net_spin_μB": 0, "structure_in_HSE06": "One F lies between the sites, with 1 C at 1.47 Å, 7 O at 2.51 to 2.70 Å and 4 Si at 2.53 to 2.61 Å. One C lies on a 2-fold site of O, with 1 F at 1.47 Å and 2 Si at 1.75 to 1.76 Å. Those two atoms are 1.47 Å apart. Only an atom's twelve nearest neighbours are counted, and others may be as near as the last.", "relaxation_energy_eV": {"HSE06": 2.8, "DD-r²SCAN": 2.82, "HISS": 2.85, "r²SCAN": 2.63}, "phonon_energy_meV": {"HSE06": 49, "DD-r²SCAN": 48, "HISS": 48, "r²SCAN": 47}, "Huang_Rhys_factor": {"HSE06": 53.0, "DD-r²SCAN": 54.0, "HISS": 55.0, "r²SCAN": 52.0}}, {"charge": -2, "net_spin_μB": 1, "structure_in_HSE06": "One F lies between the sites, with 1 Si at 1.70 Å. One C lies 0.45 Å from a 2-fold site of O, with 2 Si at 1.74 to 1.75 Å. Those two atoms are 2.66 Å apart.", "relaxation_is_a_rough_one_from_an_extended_curve_in": "HSE06, DD-r²SCAN, HISS and r²SCAN", "relaxation_energy_eV": {"HSE06": 4.1, "DD-r²SCAN": 4.48, "HISS": 4.45, "r²SCAN": 3.8}, "phonon_energy_meV": {"HSE06": 38, "DD-r²SCAN": 39, "HISS": 38, "r²SCAN": 38}, "Huang_Rhys_factor": {"HSE06": 100.0, "DD-r²SCAN": 110.0, "HISS": 110.0, "r²SCAN": 94.0}}], "electron_capture": {"reaction": "C_O–F_i(-1) + e⁻ → C_O–F_i(-2)", "centre": "repulsive", "energy_released_eV": {"HSE06": 1.02, "DD-r²SCAN": 2.19, "HISS": 1.44, "r²SCAN": 0.88}, "Marcus's_barrier_eV": {"HSE06": 0.43, "DD-r²SCAN": 0.15, "HISS": 0.33, "r²SCAN": 0.42}, "absorbed_light_that_frees_the_carrier_eV": {"HSE06": 3.83, "DD-r²SCAN": 5.0, "HISS": 4.28, "r²SCAN": 3.5}, "doubts_on_the_cross_section": "A point charge overstates the repulsion of so heavy or weakly screened a carrier.", "direct_multiphonon_cross_section_at_300_K_cm²": {"HSE06": "under 1e-24", "DD-r²SCAN": "under 1e-24", "HISS": "under 1e-24", "r²SCAN": "under 1e-24"}, "in_HSE06": {"coupling_eV_per_u½Å": 0.0047, "coupling_taken_at": "C_O–F_i(-2)", "Sommerfeld_factor_at_300_K": 3.5e-05}}, "hole_capture": {"reaction": "C_O–F_i(-2) + h⁺ → C_O–F_i(-1)", "centre": "attractive", "energy_released_eV": {"HSE06": 6.8, "DD-r²SCAN": 8.39, "HISS": 7.54, "r²SCAN": 5.73}, "barrier_on_the_curves_eV": {"HSE06": "not found, as the level stops moving", "DD-r²SCAN": "not found, as the level stops moving", "HISS": "not found, as the level stops moving", "r²SCAN": "not found, as the level stops moving"}, "Marcus's_barrier_eV": {"HSE06": 0.81, "DD-r²SCAN": 1.54, "HISS": 1.04, "r²SCAN": 0.5}, "emitted_light_eV": {"HSE06": 3.99, "DD-r²SCAN": 5.58, "HISS": 4.69, "r²SCAN": 3.11}, "its_width_at_0_K_eV": {"HSE06": 0.53, "DD-r²SCAN": 0.53, "HISS": 0.53, "r²SCAN": 0.53}, "no_cross_section": "The curves give none."}, "agreement_between_methods": {"the_level_lies": {"in the gap's upper half": "HSE06, DD-r²SCAN, HISS and r²SCAN"}, "the_electron's_capture_is": {"not inverted": "HSE06, DD-r²SCAN, HISS and r²SCAN"}, "the_hole's_capture_is": {"inverted": "HSE06, DD-r²SCAN, HISS and r²SCAN"}, "range_of_λ_among_the_hybrids_as_percent_of_its_mean": 6}, "atoms_in_HSE06": {"orbital_that_takes_the_carrier": "By Löwdin's projections at x = 0.43 and one k-point, which can make like atoms differ, it has 62% on C1 (mostly p), 17% on F1 (mostly p), 6% on Si2 (mostly p) and 5% on Si1 (mostly p), and 0% on the half of the atoms that is furthest from the defect.", "bonds_and_near_distances_that_change_most_Å_from_-1_to_-2": ["F1–C1 1.471 → 2.663", "Si3–F1 2.579 → 1.696", "O4–Si3 1.623 → 1.742", "Si3–O2 1.621 → 1.689", "O1–Si3 1.615 → 1.663", "Si3–O3 1.607 → 1.641"], "columns": "atom | place at x = 0, in Å from the defect's middle | move to x = 1, in Å | moments at x = 0 and 1, in μB | Bader charges likewise", "nearest_atoms": ["F1 | 0.39 -0.31 -0.54 | 0.03 -0.71 -0.42 | 0.00 0.03 | -0.70 -0.89", "C1 | -0.39 0.31 0.54 | -0.11 0.53 0.18 | 0.00 0.65 | -1.55 -2.13", "Si1 | 0.52 -0.13 1.98 | -0.07 0.07 -0.11 | 0.00 0.10 | 3.23 3.20", "Si2 | -2.08 0.15 0.08 | 0.03 0.14 0.03 | 0.00 0.11 | 3.23 3.21", "O1 | -0.24 -2.78 -0.59 | -0.28 -0.25 0.12 | 0.00 0.00 | -1.67 -1.67", "Si3 | -1.12 -2.04 -1.72 | 0.22 0.17 0.12 | 0.00 0.01 | 3.35 3.36", "O2 | -0.19 -1.42 -2.89 | -0.10 -0.04 -0.23 | 0.00 0.00 | -1.67 -1.66", "O3 | -2.17 -0.97 -1.13 | 0.11 0.14 0.05 | 0.00 0.02 | -1.67 -1.67", "O4 | -2.02 -3.20 -2.41 | 0.04 0.20 0.04 | 0.00 0.00 | -1.68 -1.66"]}, "curves_in_HSE06": {"columns": "x | Q in u½Å | the cell's energy in eV above its own minimum, of C_O–F_i(-1) | of C_O–F_i(-2). Brackets mark a point that the curve leaves out, as one charge's electrons are changing their state there or before it, and a dash one that wasn't obtained.", "points": ["-0.37 | -2.44 | 2.611 | (4.886)", "-0.28 | -1.88 | 1.425 | (3.705)", "-0.20 | -1.31 | 0.626 | (2.913)", "-0.13 | -0.86 | 0.244 | (2.536)", "0.00 | 0.00 | 0.000 | (2.300)", "0.14 | 0.95 | 0.193 | (2.487)", "0.29 | 1.89 | 0.605 | 2.055", "0.43 | 2.84 | 1.068 | 1.407", "0.57 | 3.78 | 1.489 | 0.872", "0.71 | 4.73 | 1.840 | 0.438", "0.86 | 5.67 | 2.141 | 0.126", "1.00 | 6.62 | 2.472 | 0.000", "1.16 | 7.65 | 3.035 | 0.209", "1.26 | 8.32 | 3.631 | 0.635", "1.37 | 9.04 | 4.576 | 1.435", "1.47 | 9.75 | 5.889 | 2.631"]}, "host_crystal": {"primitive_cell_Å": ["4.9192 0.0000 0.0000", "-2.4596 4.2602 0.0000", "0.0000 0.0000 5.4160"], "supercell_matrix": [[-2, 1, 0], [-2, -3, 0], [2, 1, 2]], "nearest_image_Å": 13, "means_over_directions_in_r²SCAN": {"optical_permittivity": 2.4, "static_permittivity": 4.5, "mean_longitudinal_optical_phonon_meV": 124}, "masses_of_one_band_and_valley_in_HSE06": {"electron": {"density_of_states": 0.49, "harmonic_mean": 0.49}, "hole": {"density_of_states": 4.2, "harmonic_mean": 3.0}}}, "notes_on_the_results": {"notes_with_values_in_HSE06_unless_they_name_another_method": ["This C_O–F_i(-1) lies 0.12 eV above the lowest that was found at that charge, and so is metastable. The level between the two charges' lowest states is at 6.92 eV from the valence band's edge.", "At the other charge's structure C_O–F_i(-1) has a lower electronic state than the one whose values are given: by 0.69 eV in HSE06 (net spin 2 μB), 1.06 eV in DD-r²SCAN (net spin 2 μB), 0.86 eV in HISS (net spin 2 μB) and 0.73 eV in r²SCAN (net spin 2 μB).", "C_O–F_i(-2) is never the lowest charge (a negative U), by at least 0.66 eV: -1 and -3 are equal at 6.26 eV from the valence band's edge.", "In the search for starts this pair at -2 lay above its separated parts at every Fermi level, so there it isn't bound, and would last only while they can't move.", "In HSE06, DD-r²SCAN, HISS and r²SCAN the level stops moving along the line before it reaches the valence band. An excited state, which an extended curve may follow, or other motions could still take it there, so this doesn't show that holes are captured slowly.", "In HSE06, DD-r²SCAN, HISS and r²SCAN an atom moves by over 0.6 Å, so one straight vibration describes the change only roughly.", "A level that involves a strongly relaxed state can depend on the cell. "]}, "run_times": ["HSE06 relaxation and search for lower electronic states in our DFT code, 4 runs (145 atoms): 17 to 25 s each on one H100.", "HSE06 in our DFT code: both charges' relaxations, the points of both curves, and the searches for lower electronic states (145 atoms): 155 s on one H100.", "HSE06 relaxation of the perfect supercell, and band edges in the primitive cell, in our DFT code (144 atoms): 15 s on one H200.", "HSE06 electron–phonon couplings with the band edges in our DFT code (145 atoms): 80 s on one H100.", "DD-r²SCAN in our DFT code: both charges' relaxations, the points of both curves, and the searches for lower electronic states (145 atoms): 353 s on one H100.", "DD-r²SCAN relaxation of the perfect supercell, and band edges in the primitive cell, in our DFT code (144 atoms): 16 s on one H200.", "HISS in our DFT code: both charges' relaxations, the points of both curves, and the searches for lower electronic states (145 atoms): 228 s on one H100.", "HISS relaxation of the perfect supercell, and band edges in the primitive cell, in our DFT code (144 atoms): 24 s on one H200.", "r²SCAN in our DFT code: both charges' relaxations, the points of both curves, and the searches for lower electronic states (145 atoms): 763 s on 32 vCPUs (Intel Xeon 6975P-C).", "r²SCAN relaxation of the perfect supercell, and band edges in the primitive cell, in our DFT code (144 atoms): 10 s on 32 vCPUs (AMD EPYC)."]}